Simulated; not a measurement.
{"property": "adsorption energy", "adsorbate": "HfCp2Cl2", "adsorbate_name": "dichlorobis(cyclopentadienyl)hafnium", "adsorbate_formula": "C10H10Cl2Hf", "surface": "bare W(110)", "series": ["Adsorption of compounds of Hf on bare W(110), changing the ligands", "Adsorption of HfCp2Cl2 on the close-packed faces of bare metals, changing the metal", "Adsorption of HfCp2Cl2 on the metals, nitrides and oxides that meet in selective deposition, changing the surface"], "definition": "The energy of the slab with one adsorbate, less those of the relaxed clean slab and the free adsorbate, so that a negative one means binding. It has no zero-point, thermal or spin–orbit term.", "method": "Plane-wave PAW DFT in our DFT code, with a dipole correction and Gaussian smearing of 0.2 eV, extrapolated to none. r²SCAN+rVV10 relaxed the slabs at a cutoff of 570 eV with a Γ-centred 3×3 mesh. rev-vdW-DF2 and vdW-DF2 each relaxed the lowest structure and its references again, with no search of its own (so a looser form may be lower in it) and with the slab scaled to its own lattice, at 510 eV (570 for vdW-DF2). VASP 6.6.1 repeated the main single points at 600 eV, from two starts of the spins and with a free moment. In at least one of VASP's single points the second start didn't finish, so the first was taken. The free adsorbate is in a box, at Γ with 0.01 eV of smearing, relaxed from a conformer that the learned potential OrbMol chose. Our DFT code's cutoffs are the middle of a smooth edge, and its single points have its search for lower electronic states. The slab's runs have no spin.", "slab": "The slab was cut from the bulk crystal, with 4 atomic layers. The lowest 2 are held at the bulk's places. Its cell has 64 W, and one adsorbate on one side, which is 0.88 per nm².", "search": "The learned potential PET-MAD with D3 and another learned potential proposed poses from 240 starts and 48 further moves. DFT took a few steps in 17 trials, and went on to relax 6. The search was for the whole molecule, and didn't look for its reactions, whose products may lie much lower. A further search with PET-MAD, from 80 more starts, let the molecule's ligands slip on its metal, and DFT's trials include its best whole poses. Starts were put in contact, so a barrier may lie between the gas and a structure here.", "known_errors": "Against 16 measured energies of NH₃ and small organic molecules on Cu, Ag, Au and Pt, r²SCAN+rVV10 failed our check. It missed them by 0.22 eV on average (31% of their mean), always binding too strongly, and changes between like cases by 0.22 eV (42%). The other methods' errors in the energies were 11% in rev-vdW-DF2, 34% in vdW-DF2 and 55% in RPBE (4 cases). None of those adsorbates had Cl or Hf. Against the RPA on its own structures, on Cu, Ru, Mo and TiN, r²SCAN+rVV10 bound molecules more strongly by 0.42 eV on average (44%, in 38 cases), and atoms and radicals by 0.45 eV (12%, in 17). rev-vdW-DF2 did so by 21% and 13%. In 70 random cases, two searches that were at least as thorough as this one differed by over 0.05 eV in five (by up to 1.2 eV, or about 50%), and in a sixth only one of them found a minimum with the molecule whole. So a lower structure is missed in a few per cent or more. In 25 cases, 1.3 to 2 times the area moved the energy by 0.02 eV on average (1%), and 0.19 at most. On ten metallic faces two more held layers moved CO's and O's energies by 0.06 eV on average (2%), and by 0.13 at most.", "adsorption_energy_eV": {"r²SCAN+rVV10": -2.28, "rev-vdW-DF2": -1.9, "vdW-DF2": -0.72, "r²SCAN+rVV10 in VASP": -2.28}, "agreement": "The 3 functionals agree on the sign. They span 1.56 eV, or 68% of r²SCAN+rVV10's value.", "lower_product_from_another_start": {"about": "So in r²SCAN+rVV10 the whole adsorbate is at best metastable. The barrier to this wasn't calculated and may be high, and other products may lie lower.", "binding": "It is split into C10H9ClHf (bonded to the surface's W), H (bonded to the surface's W) and Cl (bonded to the surface's W). Within the adsorbate 1 Hf–Cl and 1 C–H bonds opened.", "energy_from_the_same_zero_eV": {"r²SCAN+rVV10": -3.89, "rev-vdW-DF2": -3.53, "vdW-DF2": null}, "why_null": {"vdW-DF2": "It didn't keep this form in that functional. It is split into C10H10ClHf (bonded to the surface's W) and Cl (bonded to the surface's W). Within the adsorbate 1 Hf–Cl and 1 C–H bonds opened and 1 Hf–H bond formed."}}, "log10_of_the_desorption_rate_per_s": {"about": "Only an estimate, which takes the binding energy for the barrier. Its prefactor of 1e16 per second is assumed, and could be off by two or three powers of ten. Each 0.1 eV of error in the energy is about another, and r²SCAN+rVV10 mostly binds too strongly, so the true rate is probably higher, and may lie outside the range. A reaction may come first.", "150 °C": {"r²SCAN+rVV10": -11, "range_over_the_functionals": [-11, 7]}, "300 °C": {"r²SCAN+rVV10": -4, "range_over_the_functionals": [-4, 10]}}, "in_r²SCAN+rVV10": {"geometry": {"about": "A bond here is a distance within 0.4 Å of the sum of two covalent radii, or 0.3 Å with H.", "binding": "1 of its Cl is bonded to 3 W of the surface; 1 of its Cl is bonded to 2 W of the surface; its Hf is bonded to 2 W of the surface.", "bonds_to_the_surface": {"adsorbate Cl (which had bonds to 1 Hf) to surface W": {"ang": [2.51, 2.51, 2.68, 2.72, 2.89], "bond_index_ICOBI": [0.3, 0.31, 0.21, 0.2, 0.11]}, "adsorbate Hf (which had bonds to 10 C and 2 Cl) to surface W": {"ang": [3.28, 3.32], "bond_index_ICOBI": [0.27, null]}}, "height_of_its_lowest_Cl_over_the_outermost_W_ang": 2.1, "its_most_changed_bonds_free_and_adsorbed_ang": {"Hf–Cl": [[2.395, 2.677], [2.396, 2.64]], "Hf–C": [[2.507, 2.554], [2.519, 2.557], [2.485, 2.522], [2.522, 2.552]], "C–H": [[1.078, 1.097], [1.077, 1.092], [1.078, 1.081], [1.078, 1.081]]}, "largest_move_in_the_slab_but_for_H_ang": {"W": 0.08}, "shortest_distance_to_its_periodic_images_ang": 4.99}, "parts_of_the_energy_eV": {"straining_the_slab": 0.13, "straining_the_adsorbate": 1.36, "between_its_periodic_images_without_the_slab": 0.0, "joining_the_two_in_those_shapes": -3.77}, "rVV10's_term_within_the_whole_eV": -1.12, "bader_charges_e": {"net_on_the_adsorbate's_atoms": -0.46, "at_its_closest_bonds_before_and_after": {"adsorbate Hf (which had bonds to 10 C and 2 Cl)": [2.25, 2.0], "adsorbate Cl (which had bonds to 1 Hf)": [-0.67, -0.72], "surface W": [-0.06, 0.01]}}, "dipole_of_the_free_adsorbate_debye": 4.33, "work_function_clean_and_covered_eV": [4.99, 3.13], "d_band_centre_of_the_clean_site_from_the_fermi_level_eV": {"W": 0.0}, "other_relaxed_structures": [{"binding": "Its Hf is bonded to 1 W of the surface; 2 of its Cl are each bonded to 2 W of the surface; 1 of its H is bonded to 1 W of the surface; 1 of its C is bonded to 1 W of the surface.", "closest_bonds": ["adsorbate Hf (which had bonds to 10 C and 2 Cl) to surface W, 3.06 Å", "adsorbate Cl (which had bonds to 1 Hf) to surface W, 2.52 Å"], "energy_from_the_same_zero_eV": -2.11}, {"binding": "4 of its C are each bonded to 1 W of the surface; 1 of its C is bonded to 3 W of the surface; 1 of its H is bonded to 1 W of the surface.", "closest_bonds": ["adsorbate C (which had bonds to 2 C, 1 H and 1 Hf) to surface W, 2.17 Å", "adsorbate C (which had bonds to 2 C, 1 H and 1 Hf) to surface W, 2.17 Å"], "energy_from_the_same_zero_eV": -2.1}], "structure": {"about": "In Å, from the slab's nearest atom, with z along the outward normal.", "cell_ang": [[10.951, 0.0, 0.0], [-3.65, 10.325, 0.0], [0.0, 0.0, 28.0]], "adsorbate": ["Hf 2.25 1.36 3.06", "C 0.83 0.76 5.03", "C -0.08 0.94 3.96", "C 0.14 -0.09 3.02", "C 1.18 -0.92 3.51", "C 1.63 -0.38 4.73", "H 0.90 1.37 5.91", "H -0.83 1.70 3.89", "H -0.54 -0.34 2.20", "H 1.58 -1.79 3.00", "H 2.42 -0.79 5.35", "C 2.76 3.19 4.68", "C 3.48 2.05 5.13", "C 4.47 1.76 4.17", "C 4.40 2.74 3.15", "C 3.35 3.62 3.47", "H 1.93 3.66 5.18", "H 3.30 1.50 6.03", "H 5.19 0.96 4.23", "H 5.12 2.86 2.34", "H 3.04 4.47 2.88", "Cl 3.92 -0.48 2.17", "Cl 0.61 3.24 2.09"], "nearest_atoms_of_the_slab": ["W 0.00 0.00 0.00", "W 4.56 2.62 -0.02", "W 1.87 2.56 0.03", "W 2.70 0.05 0.04", "W -0.95 2.62 0.01", "W 5.50 0.00 0.01", "W 0.91 5.19 -0.02", "W 3.64 -2.59 -0.03", "W 3.65 5.20 -0.05", "W -2.75 0.01 -0.02", "W 0.91 -2.58 -0.04", "W 7.31 2.61 -0.02", "W -1.83 -2.56 -0.02", "W 6.39 5.18 -0.01", "W -1.85 5.20 -0.02"]}}, "as_the_other_functionals_relaxed_it": {"rev-vdW-DF2": {"lattice_longer_by_percent": 0.3, "binding": "2 of its Cl are each bonded to 2 W of the surface; its Hf is bonded to 2 W of the surface.", "bond_from_its_Cl_to_W_ang": 2.53}, "vdW-DF2": {"lattice_longer_by_percent": 2.7, "binding": "2 of its Cl are each bonded to 1 W of the surface.", "bond_from_its_Cl_to_W_ang": 2.66}}, "orbital_levels_from_the_vacuum_eV": {"about": "An empty level within 1.2 eV of the vacuum is left out.", "r²SCAN+rVV10": {"free_adsorbate": {"highest_filled": -6.08, "lowest_empty": -2.2}}}, "runs_below": "They are those on the slab with its adsorbate, and any that ran out of memory. The references' had like inputs, and are left out with their warnings. The first steps were stopped after six on purpose, which our DFT code can call a failure.", "run_times": ["relaxations with a learned potential, and not DFT (87 atoms): 26 s on one shared H100.", "search for poses with the learned potential PET-MAD-S 1.6.0 and D3, 2 runs (87 atoms): 776 to 846 s each on 16 vCPUs (AMD EPYC).", "r²SCAN+rVV10 first steps from several poses in our DFT code, 5 runs (87 atoms): 1,056 to 2,717 s each on 8 vCPUs (AMD EPYC).", "r²SCAN+rVV10 relaxation in our DFT code, 6 runs (87 atoms): 214 to 1,675 s each on 8 vCPUs (AMD EPYC).", "run in our DFT code that needed more memory, 4 runs: 234 to 675 s each on 8 vCPUs (AMD EPYC).", "r²SCAN+rVV10 single point in our DFT code (87 atoms): 798 s on 16 vCPUs (Intel Xeon).", "r²SCAN+rVV10 single point in our DFT code, 3 runs (87 atoms): 529 to 580 s each on 8 vCPUs (AMD EPYC).", "rev-vdW-DF2 relaxation in our DFT code, 2 runs (87 atoms): 669 to 924 s each on 8 vCPUs (AMD EPYC).", "rev-vdW-DF2 single point in our DFT code, 2 runs (87 atoms): 129 to 132 s each on 8 vCPUs (AMD EPYC).", "vdW-DF2 relaxation in our DFT code, 2 runs (87 atoms): 503 to 1,117 s each on 16 vCPUs (AMD EPYC).", "vdW-DF2 single point in our DFT code, 2 runs (87 atoms): 110 to 124 s each on 16 vCPUs (AMD EPYC)."]}